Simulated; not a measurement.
{"formula": "NiRhPdGa", "space_group": "F-43m", "property": "plasma frequency and Fermi velocity", "method": {"name": "r²SCAN", "program": "The DFT code and BoltzTraP2 26.3.1", "known_error": "In our tests on 28 metals, its plasma frequencies missed the measured ones by 13% in the median and were mostly too high, most of all in the magnets Fe and FeSn, at 1.7 and 2.6 times the measured."}, "notes": ["BoltzTraP2 interpolated the bands from 145 irreducible k-points. The sums over the Fermi surface are at 300 K, without spin–orbit coupling. The plasma frequency is Drude's, unscreened. All electrons are taken to have one mean free path λ, which isn't calculated. Correlations that make electrons heavier are left out.", "These are the figures of the magnetic order that is given, and can change much with that order.", "The remaining notes are on the crystal's structure and ground state.", "r²SCAN can give a metal moments that are too large, or that the real one lacks, and can choose the wrong order."], "caution": "The crystal's structure or ground state is in some doubt; see the notes after the results.", "values": {"plasma_frequency_eV": 4.43, "rms_fermi_velocity_1e5_m_per_s": 3.06, "resistivity_times_mean_free_path_1e-16_ohm_m2": 11.3, "spin_polarisation_of_current_percent": 55}, "structure": {"cell": {"a": 5.958}, "sites": [["Ni", "4a", 0, 0, 0], ["Rh", "4c", 0.25, 0.25, 0.25], ["Pd", "4d", 0.75, 0.75, 0.75], ["Ga", "4b", 0.5, 0.5, 0.5]], "relaxed_in": "r²SCAN", "starting_structure": "a calculated one from the Alexandria database"}, "ground_state": {"method": "r²SCAN", "program": "dft", "energy_above_hull_meV_per_atom": 69, "magnetic_order": "ferromagnetic", "kind_of_order_is_decided_in_this_method": false}, "notes_on_the_results": {"notes": ["The mean plasma frequency is 3.90 eV for the majority spin and 2.10 eV for the minority spin, which add in squares. In these sums the two spins have 0.09 and 0.97 states per eV and atom, with root-mean-square velocities of 9.30 and 1.52 × 10⁵ m/s. With one relaxation time, the current's spin polarisation is 55%, in favour of the majority spin.", "The remaining notes are on the crystal's structure and ground state.", "The magnetic order is undecided, since the lowest states are too close to rank with confidence.", "A non-collinear magnetic order, of which none was calculated, is likely to be lower."]}, "run_times": {"this_property": ["r²SCAN single point with band energies, 3 runs (4 atoms, 16×16×16 k-mesh, spin-polarised): from 24 s (bands at 56 k-points) to 34 s (bands at 320 k-points) on 4 vCPUs (AMD EPYC), summing to 82 s.", "BoltzTraP2, band interpolation and Boltzmann transport, 2 runs (4 atoms, 11 bands): 18 s (145 irreducible k-points) and 21 s (56 irreducible k-points) on 4 vCPUs (AMD EPYC).", "Together these used 8.1 vCPU-minutes."]}}